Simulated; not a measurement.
{"reaction": "[Ti(OH)₄(H₂O)₂] + C₂H₂O₄ ⇌ [Ti(C₂O₄)(OH)₂(H₂O)₂] + 2 H₂O", "what": "Exchange of hydroxide, oxide or water for C₂H₂O₄, to give Ti(IV) with 1 × oxalate, at a net charge of 0", "ligand": {"name": "oxalate", "as_a_neutral_molecule": "C₂H₂O₄", "SMILES_without_its_movable_protons,_and_with_its_donors_numbered": "[O-:1]C(=[O:2])C([O-:3])=[O:4]"}, "about": "An equilibrium in water at 25 °C and infinite dilution, of the sort that decides what wet etches, cleans and polishes dissolve and keep in solution. A complex here has one central atom, and is given in its lowest form found, with whatever number of bound waters that has. Ions and ligands are crossed to fill series, so many of these species would really precipitate, polymerise or react further, or form too slowly to be seen, and none of that is considered.", "series": ["Exchange of hydroxide, oxide or water for C₂H₂O₄, to give M(IV) with 1 × oxalate, at a net charge of 0", "Exchange of hydroxide, oxide or water for L, with a charge of 0, to give Ti(IV) with 1 × L, at a net charge of 0", "Exchange of hydroxide, oxide or water for C₂H₂O₄, to give Ti(IV) with n × oxalate, at a net charge of 0", "Exchange of hydroxide, oxide or water for C₂H₂O₄, to give Ti(IV) with 1 × oxalate, at a net charge of q"], "method": {"solvent": "There are two models of the water, both inside a continuum. The fuller one gives each solute 12 explicit outer waters, beyond any that are bound to its centre. The other has no outer waters. The continuum has no hydrogen bonds, and hydrates small or highly charged ions too weakly, so without outer waters a reaction that neutralises charge is often too favourable by many powers of ten.", "structures": "The learned potential OrbMol-v2, with a cheap continuum and corrections from DFT, searched the number of bound waters, the donors, the protons' places, the shape and the conformation. The lowest forms were then relaxed in B3LYP-D4 by PySCF, in C-PCM water with SMD's radii, with def2-SVP on H to F, def2-TZVP on heavier atoms (less the main groups' f functions), and diffuse functions on N, chalcogens and halogens. They were ranked by their free energy in ωB97M-V, the main method, less 8 kJ/mol for each bound water, which is our estimate of its gain from outer waters. The lowest was given outer waters, as were any close second and any likely form with one or two more bound waters, which may last only among outer ones. The lowest of those was then taken, by that method and the potential's vibrations, or by DFT's own where those were in doubt. It's used in every method. The model with no outer waters uses the form from which that cluster was begun, which needn't be its own lowest. Except under its clusters, a species is described below as it is with no outer waters.", "outer_waters": "The learned potential searched about 250 arrangements of the outer waters on that form, and B3LYP-D4 relaxed the whole of the likeliest cluster in which the solute keeps its protons and ligands. Its vibrations are from one-sided differences of DFT's forces, less the potential's estimate of their anharmonic error. A solute X has the chemical potential of X(H₂O)₁₂, less that of (H₂O)₁₂ at a twelfth of the liquid's concentration. One minimum so stands for the liquid's many arrangements. Bound waters may come off as it relaxes, which leaves more than 12 outer ones, and those further ones are subtracted at water's own chemical potential. The solute's conformation isn't searched again among the waters, so it may keep an inner hydrogen bond that they would really open. A free ligand, or an ion with only water's ligands, usually has the mean of two or three independent searches. Any CCSD(T) value with outer waters is ωB97M-V's, plus what CCSD(T) changes in the reaction without them, in which each proton is for this counted as H₃O⁺ less H₂O. There is none if a species has another form among the waters.", "free_energies": "All methods share the terms for nuclear motion: a rigid rotor with B3LYP-D4's unscaled harmonic vibrations, from differences of its forces, with Grimme's free-rotor entropy for modes under about 100 cm⁻¹. Small imaginary wavenumbers, which waters' nearly free turns often give, count as real. The terms include the spin's multiplicity and the symmetry number, which for a complex and its clusters is that of its donors on the nearest ideal polyhedron, halved if it's chiral and its ligand isn't. A linear complex has the whole molecule's, if that is larger. Other forms, conformers and orbital degeneracy aren't counted. Solutes are at 1 mol/L, and water is the pure liquid.", "stand_ins": "So it searched again, with a closed-shell element standing in for the centre, for the outer waters of [Ti(OH)₄(H₂O)₂], and for the outer waters of [Ti(C₂O₄)(OH)₂(H₂O)₂]. DFT relaxed both results with the real element, and the second was taken if it was clearly lower or a new form.", "energies": "Final energies are single points by PySCF, in the def2-TZVPD basis with density fitting, in SMD's continuum of water at 25 °C, with SMD18's radii for Br and I and at least 2 Å for each metal. Elements past Kr have def2's scalar-relativistic core potentials, and there is no other relativity, no spin–orbit coupling and no counterpoise correction. The second continuum is C-PCM, with 1.2 times the van der Waals radii (1.32 Å for H, and at least 2.4 Å for metals) and no surface tensions. The values in a vacuum are on the same structures. There most ions with two or more negative charges don't bind their last electrons, which only the basis holds in. CCSD(T) is a composite estimate of its basis limit in a vacuum, with ωB97M-V's solvation energy added: Hartree–Fock in quadruple zeta, MP2's correlation extrapolated from triple and quadruple zeta (both by PySCF), and Psi4's DLPNO-CCSD(T) less its local MP2 in triple zeta, with its normal cut-offs, but for a tight one on pairs and looser ones on triples. The bases are jun-cc-pV(n+d)Z for H, B to F and Al to Cl, cc-pwCVnZ for the d block, and aug-cc-pwCVnZ less its highest diffuse shell for the heavier p block, with core potentials from Cu on. The d block's outer cores and the heavier p block's d shells are correlated, and other cores are frozen. On 14 small reactions of ours, the local approximation was 0.014 eV (0.6% of their mean size) from canonical CCSD(T) on average, and at most 0.04 eV (3%), and bound every complex a little too weakly. The local approximation can err more for a metal's oxo ions than for other species. On seven such reactions it was within 0.04 eV of canonical CCSD(T) for four, and off by 1.0, 2.2 and 2.3 powers of ten for the rest, the last being for HMnO₄'s pKa with no outer waters, which it puts at −2.0 against the canonical −4.3 (about 50% off).", "water": "With outer waters, a water molecule's chemical potential is the step from (H₂O)₁₂ to (H₂O)₁₃, by the means of about 16 searches of each. Without them, it's that of one molecule in the continuum, at 55.34 mol/L.", "properties": "Charges, spins and Wiberg's bond orders are of ωB97M-V's orbitals in SMD, in intrinsic atomic orbitals that are built on the free atoms' Hartree–Fock orbitals. The frontier levels are that calculation's too, where the lowest empty one is often a diffuse state, and the dipole is about the centre of mass.", "tests": "Of 464 species that were searched again with twice the starts, 13 came out over 14 kJ/mol lower with outer waters, which is 2.5 powers of ten in a constant, and 13 as much higher. The largest fall was 25 kJ/mol. Of 925 searches of outer waters on ions that had several, 1 ended over 25 kJ/mol above their middle one, or the lower of two. Such a stray is left out, but wouldn't be noticed in a complex with a ligand, which nearly always has only one. In 189 reactions with no outer waters, ωB97M-V/def2-QZVPPD was 2.9 kJ/mol from the main method on average (4.2% of their free energies' mean size). In 189 reactions with no outer waters, ωB97M-V by Psi4 was 0.9 kJ/mol from the main method on average (1.3% of their free energies' mean size).", "runs": "The runs below include those on rival forms, whose warnings needn't apply to the forms that are used."}, "results": [{"model": "with 12 outer waters", "equation": "[Ti(OH)₄(H₂O)₂] + C₂H₂O₄ ⇌ [Ti(C₂O₄)(OH)₂(H₂O)₂] + 2 H₂O", "known_error": "We found too few measured constants of this sort to check it. As a rough guide, this is the check of our binding constants. Against 553 binding constants that were measured, or follow from measured constants, ωB97M-V's values with 12 outer waters were 2.5 powers of ten off on average (50% of their mean size), with a mean error of +1.8.", "scatter": "Independent searches of one solute's outer waters scatter by about 6 kJ/mol, which here is a standard deviation of about 1.4 in the value.", "log₁₀ K of exchange": {"ωB97M-V": 12.3, "PBE0-D3(BJ)": 13.7, "r²SCAN-D4": 11.4, "CCSD(T)": 14.3}, "agreement": "The 4 methods agree in sign, and span 2.9, or 24% of ωB97M-V's value. They share the structures and the model of the water, whose errors aren't in that spread."}, {"model": "with no outer waters", "equation": "[Ti(OH)₄(H₂O)₂] + C₂H₂O₄ ⇌ [Ti(C₂O₄)(OH)₂(H₂O)₂] + 2 H₂O", "known_error": "We found too few measured constants of this sort to check it. As a rough guide, this is the check of our binding constants. Against 553 binding constants that were measured, or follow from measured constants, ωB97M-V's values with no outer waters were 9.3 powers of ten off on average (185% of their mean size), with a mean error of +9.3.", "log₁₀ K of exchange": {"ωB97M-V": 13.8, "PBE0-D3(BJ)": 14.3, "r²SCAN-D4": 13.8, "LC-ωPBE-D3(BJ)": 14.8, "CCSD(T)": 15.8}, "agreement": "The 5 methods agree in sign, and span 2.0, or 14% of ωB97M-V's value. They share the structures and the model of the water, whose errors aren't in that spread.", "in_another_continuum": {"ωB97M-V in C-PCM": 12.5}}], "free_energy's_parts_kJ_per_mol": {"ωB97M-V energy in a vacuum": 6.2, "ωB97M-V SMD solvation": -78.0, "B3LYP-D4 nuclear motion, with spin and symmetry": -7.0, "total with no outer waters": -78.8, "ωB97M-V change to the model with outer waters": 8.4, "total with 12 outer waters": -70.4}, "species": [{"species": "[Ti(OH)₄(H₂O)₂]", "spin": "singlet", "coordination_number": 6, "shape": "distorted octahedral", "opposite_each_other": ["H₂O and OH", "H₂O and OH", "OH and OH"], "bonds_to_the_centre": [{"donor": "OH", "B3LYP-D4_lengths_Å": [1.843, 1.851, 1.873, 1.9], "ωB97M-V_bond_orders": [0.96, 0.92, 0.86, 0.77]}, {"donor": "H₂O", "B3LYP-D4_lengths_Å": [2.32, 2.424], "ωB97M-V_bond_orders": [0.22, 0.17]}], "ωB97M-V_charges_e": {"Ti": 1.49, "OH, on average": -0.43, "H₂O, on average": 0.12}, "most_positive_proton": {"on": "O", "ωB97M-V_charge_e": 0.427, "B3LYP-D4_bond_length_Å": 0.97}, "ωB97M-V_levels_eV": {"highest filled": -10.737, "lowest empty": 0.595}, "ωB97M-V_dipole_D": 10.85, "ωB97M-V_SMD_solvation_energy_kJ_per_mol": -156.3, "CCSD_T1_diagnostic": 0.0224, "B3LYP-D4_zero_point_energy_kJ_per_mol": 260.5, "symmetry_number": 2, "searched": {"relaxations by the learned potential": 264, "constitutions ranked by DFT": 17, "forms that DFT began to relax": 7}, "other_forms": [{"form": "[Ti(OH)₄]", "spin": "singlet", "shape": "tetrahedral", "donors": {"OH": 4}, "free_energy_above_it_with_no_outer_waters_kJ_per_mol": {"ωB97M-V": -23.2, "PBE0-D3(BJ)": -31.7, "r²SCAN-D4": -17.3, "LC-ωPBE-D3(BJ)": -33.4}}, {"form": "[Ti(OH)₄(H₂O)]", "spin": "singlet", "shape": "trigonal bipyramidal", "donors": {"OH": 4, "H₂O": 1}, "free_energy_above_it_with_no_outer_waters_kJ_per_mol": {"ωB97M-V": -15.1, "PBE0-D3(BJ)": -18.9, "r²SCAN-D4": -11.7, "LC-ωPBE-D3(BJ)": -19.8}}], "forms_compared_with_outer_waters": {"about": "Each is from its own search, and as DFT left it. Their free energies are by ωB97M-V and the learned potential's vibrations, and are unsure by about 10 kJ/mol. ", "forms": [{"form": "[Ti(OH)₄(H₂O)₂]", "spin": "singlet", "shape": "octahedral", "donors": {"OH": 4, "H₂O": 2}, "free_energy_kJ_per_mol": 0}, {"form": "[Ti(OH)₄(H₂O)]", "spin": "singlet", "shape": "trigonal bipyramidal", "donors": {"OH": 4, "H₂O": 1}, "free_energy_kJ_per_mol": 0}, {"form": "[Ti(OH)₄]", "spin": "singlet", "shape": "tetrahedral", "donors": {"OH": 4}, "free_energy_kJ_per_mol": 4}]}, "its_clusters_with_outer_waters": [{"hydrogen_bonds_given_to_the_outer_waters": 8, "hydrogen_bonds_taken_from_them": 6, "ωB97M-V_charge_on_them_e": 0.03, "B3LYP-D4_bonds_to_the_centre_Å": {"OH": [1.845, 1.846, 1.859, 1.969], "H₂O": [2.232, 2.536]}, "ωB97M-V_chemical_potential_less_that_with_no_outer_waters_kJ_per_mol": 7.1}, {"hydrogen_bonds_given_to_the_outer_waters": 6, "hydrogen_bonds_taken_from_them": 6, "ωB97M-V_charge_on_them_e": 0.01, "B3LYP-D4_bonds_to_the_centre_Å": {"OH": [1.823, 1.834, 1.872, 1.958], "H₂O": [2.372, 2.415]}, "ωB97M-V_chemical_potential_less_that_with_no_outer_waters_kJ_per_mol": -1.8}]}, {"species": "C₂H₂O₄", "spin": "singlet", "the_ligands'_movable_protons_are_on": {"carboxyl O": 2}, "most_positive_proton": {"on": "O", "ωB97M-V_charge_e": 0.444, "B3LYP-D4_bond_length_Å": 0.978}, "ωB97M-V_most_negative_donor's_charge_e": -0.55, "ωB97M-V_levels_eV": {"highest filled": -10.83, "lowest empty": 0.26}, "ωB97M-V_dipole_D": 4.28, "ωB97M-V_SMD_solvation_energy_kJ_per_mol": -45.9, "CCSD_T1_diagnostic": 0.0162, "B3LYP-D4_zero_point_energy_kJ_per_mol": 126.8, "symmetry_number": 1, "searched": {"relaxations by the learned potential": 176, "constitutions ranked by DFT": 1, "forms that DFT began to relax": 4}, "its_clusters_with_outer_waters": [{"hydrogen_bonds_given_to_the_outer_waters": 2, "hydrogen_bonds_taken_from_them": 3, "ωB97M-V_charge_on_them_e": 0.19, "ωB97M-V_chemical_potential_less_that_with_no_outer_waters_kJ_per_mol": -1.9}, {"hydrogen_bonds_given_to_the_outer_waters": 2, "hydrogen_bonds_taken_from_them": 2, "ωB97M-V_charge_on_them_e": 0.16, "ωB97M-V_chemical_potential_less_that_with_no_outer_waters_kJ_per_mol": -6.9}, {"hydrogen_bonds_given_to_the_outer_waters": 2, "hydrogen_bonds_taken_from_them": 4, "ωB97M-V_charge_on_them_e": 0.23, "ωB97M-V_chemical_potential_less_that_with_no_outer_waters_kJ_per_mol": -8.8}]}, {"species": "[Ti(C₂O₄)(OH)₂(H₂O)₂]", "spin": "singlet", "coordination_number": 6, "shape": "distorted octahedral", "opposite_each_other": ["H₂O and OH", "H₂O and carboxyl O of C₂O₄", "OH and carboxyl O of C₂O₄"], "bonds_to_the_centre": [{"donor": "carboxyl O of C₂O₄", "B3LYP-D4_lengths_Å": [1.983, 2.025], "ωB97M-V_bond_orders": [0.56, 0.48]}, {"donor": "OH", "B3LYP-D4_lengths_Å": [1.803, 1.804], "ωB97M-V_bond_orders": [1.08, 1.09]}, {"donor": "H₂O", "B3LYP-D4_lengths_Å": [2.121, 2.205], "ωB97M-V_bond_orders": [0.34, 0.27]}], "ωB97M-V_charges_e": {"Ti": 1.5, "C₂O₄": -1.29, "H₂O, on average": 0.19, "OH, on average": -0.3}, "most_positive_proton": {"on": "O", "ωB97M-V_charge_e": 0.449, "B3LYP-D4_bond_length_Å": 0.972}, "ωB97M-V_levels_eV": {"highest filled": -10.193, "lowest empty": -0.048}, "ωB97M-V_dipole_D": 19.65, "ωB97M-V_SMD_solvation_energy_kJ_per_mol": -218.6, "CCSD_T1_diagnostic": 0.0234, "B3LYP-D4_zero_point_energy_kJ_per_mol": 266.5, "symmetry_number": 0.5, "searched": {"relaxations by the learned potential": 660, "constitutions ranked by DFT": 87, "forms that DFT began to relax": 13}, "other_forms": [{"form": "[TiO(C₂O₄)(H₂O)₄]", "spin": "singlet", "shape": "pentagonal bipyramidal", "donors": {"carboxyl O of C₂O₄": 2, "H₂O": 4, "O": 1}, "free_energy_above_it_with_no_outer_waters_kJ_per_mol": {"ωB97M-V": 24.8, "PBE0-D3(BJ)": 34.1, "r²SCAN-D4": 32.2, "LC-ωPBE-D3(BJ)": 25.9}}, {"form": "[Ti(C₂O₄)(OH)₂(H₂O)]", "spin": "singlet", "shape": "trigonal bipyramidal", "donors": {"carboxyl O of C₂O₄": 2, "OH": 2, "H₂O": 1}, "free_energy_above_it_with_no_outer_waters_kJ_per_mol": {"ωB97M-V": 17.0, "PBE0-D3(BJ)": 11.5, "r²SCAN-D4": 17.9, "LC-ωPBE-D3(BJ)": 12.5}}], "B3LYP-D4_harmonic_wavenumbers_cm⁻¹": "63 70 93 126 143 169 173 189 202 207 232 241 259 279 288 320 336 342 359 371 428 435 480 488 553 587 590 650 700 708 784 849 905 1263 1376 1573 1579 1714 1738 3734 3749 3772 3793 3811 3830", "B3LYP-D4_atoms_Å": "Ti 0.000 0.000 0.000; O 0.263 -1.966 -0.406; C -0.752 -2.663 -0.801; O -0.755 -3.853 -1.077; C -2.044 -1.795 -0.887; O -3.117 -2.258 -1.239; O -1.822 -0.563 -0.542; O 2.108 0.121 0.206; O -0.347 1.753 -0.249; O 0.581 0.074 -2.126; O -0.108 -0.152 1.793; H 2.677 -0.109 -0.548; H 2.505 -0.287 0.994; H -0.635 2.255 -1.028; H 1.070 -0.671 -2.511; H 0.981 0.884 -2.481; H -0.161 0.593 2.416", "its_clusters_with_outer_waters": [{"hydrogen_bonds_given_to_the_outer_waters": 5, "hydrogen_bonds_taken_from_them": 4, "ωB97M-V_charge_on_them_e": 0.25, "B3LYP-D4_bonds_to_the_centre_Å": {"carboxyl O of C₂O₄": [1.992, 2.083], "OH": [1.771, 1.841], "H₂O": [2.091, 2.15]}, "ωB97M-V_chemical_potential_less_that_with_no_outer_waters_kJ_per_mol": -12.9}], "the_first_cluster's_B3LYP-D4_atoms_Å": "Ti 0.000 0.000 0.000; O 0.746 -1.905 -0.394; C -0.099 -2.835 -0.684; O 0.161 -3.993 -0.983; C -1.570 -2.325 -0.606; O -2.518 -3.066 -0.841; O -1.651 -1.081 -0.270; O 2.010 0.569 -0.095; O -0.750 1.670 -0.187; O 0.221 0.093 -2.137; O 0.089 -0.050 1.768; H 2.544 0.136 -0.782; H 2.574 0.601 0.757; H -0.812 2.101 -1.076; H 0.979 -0.361 -2.589; H 0.065 0.979 -2.553; H 0.470 0.576 2.461; O 3.455 0.801 2.022; H 4.106 1.505 1.781; H 3.940 -0.053 2.157; O 0.332 3.540 1.490; H -0.176 2.910 0.918; H -0.256 4.294 1.649; O 1.221 1.692 3.367; H 2.112 1.449 3.024; H 0.944 2.463 2.821; O 3.462 -2.481 -0.249; H 3.885 -1.896 -0.896; H 2.501 -2.275 -0.314; O 1.482 4.465 -2.610; H 2.162 4.379 -3.296; H 1.904 4.121 -1.784; O 4.793 3.039 1.196; H 4.016 3.273 0.632; H 5.532 2.938 0.576; O 2.226 -1.262 -3.320; H 3.055 -0.775 -3.448; H 2.466 -2.011 -2.751; O -2.534 3.114 -4.518; H -2.879 4.018 -4.455; H -2.272 3.019 -5.447; O 2.458 3.409 -0.266; H 1.757 3.643 0.388; H 2.312 2.450 -0.394; O 4.439 -1.709 2.202; H 5.397 -1.850 2.186; H 4.114 -2.026 1.321; O -0.494 2.581 -2.743; H -1.200 2.808 -3.392; H 0.193 3.293 -2.787; O -5.064 -1.885 -0.628; H -5.695 -2.598 -0.801; H -4.181 -2.310 -0.703"}], "run_times": ["a search by a learned potential (OrbMol-v2, with a cheap continuum), with single points by B3LYP-D4 in C-PCM water in PySCF, 3 runs (3 to 18 atoms): 18 to 147 s each on 8 vCPUs (AMD EPYC).", "relaxation of the likeliest forms by B3LYP-D4 in C-PCM water, in PySCF, 5 runs (15 to 20 atoms): 50 to 504 s each on 8 vCPUs (AMD EPYC, Intel Xeon).", "a search by a learned potential (OrbMol-v2, with a cheap continuum), with single points and forces by B3LYP-D4 in C-PCM water in PySCF (18 atoms): 146 s on 8 vCPUs (Intel Xeon).", "relaxation of the likeliest forms by B3LYP-D4 in C-PCM water, in PySCF, 2 runs (3 to 8 atoms): 17 to 76 s each on 4 vCPUs (AMD EPYC).", "vibrations by B3LYP-D4 in C-PCM water, in PySCF, 4 runs (3 to 12 atoms): 5 to 366 s each on 4 vCPUs (AMD EPYC).", "def2-TZVPD single points in PySCF, in four functionals in SMD water, and in ωB97M-V also in C-PCM and a vacuum, 16 runs (3 to 20 atoms): 11 to 1,405 s each on 4 vCPUs (AMD EPYC, Intel Xeon).", "vibrations by B3LYP-D4 in C-PCM water, in PySCF, 4 runs (14 to 20 atoms): 216 to 469 s each on 16 vCPUs (AMD EPYC).", "a search for forms with more bound waters by a learned potential (OrbMol-v2, with a cheap continuum), with single points by B3LYP-D4 in C-PCM water in PySCF, 2 runs (18 to 20 atoms): 57 to 66 s each on 8 vCPUs (AMD EPYC, Intel Xeon).", "a search of outer waters by a learned potential (OrbMol-v2, with a cheap continuum), 12 runs (44 to 53 atoms): 400 to 983 s each on 32 vCPUs (AMD EPYC, Intel Xeon).", "relaxation with outer waters by B3LYP-D4 in C-PCM water, in PySCF, 21 runs (44 to 53 atoms): 292 to 2,836 s each on 16 vCPUs (AMD EPYC, Intel Xeon).", "a search of outer waters by a learned potential (OrbMol-v2, with a cheap continuum), with a closed-shell stand-in for the centre, 9 runs (45 to 53 atoms): 612 to 1,769 s each on 32 vCPUs (AMD EPYC, Intel Xeon).", "def2-TZVPD single points in PySCF, in three functionals in SMD water, 11 runs (44 to 51 atoms): 649 to 1,201 s each on 16 vCPUs (AMD EPYC, Intel Xeon).", "vibrations with outer waters by B3LYP-D4 in C-PCM water, in PySCF, 9 runs (44 to 53 atoms): 1,257 to 2,704 s each on 32 vCPUs (AMD EPYC, Intel Xeon).", "a search by a learned potential (OrbMol-v2, with a cheap continuum), with single points by B3LYP-D4 in C-PCM water in PySCF (20 atoms): 370 s on 16 vCPUs (AMD EPYC).", "a search by a learned potential (OrbMol-v2, with a cheap continuum), with single points and forces by B3LYP-D4 in C-PCM water in PySCF, 2 runs (20 to 23 atoms): 429 to 611 s each on 16 vCPUs (AMD EPYC).", "def2-TZVPD single points in PySCF, in three functionals in SMD water (53 atoms): 882 s on 32 vCPUs (AMD EPYC)."]}